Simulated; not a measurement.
{"formula": "NaZnInCl6", "space_group": "P-31c", "property": "effective masses", "method": {"name": "r²SCAN+rVV10 without spin–orbit coupling or phonons, as the bare bands' conductivity masses, averaged over each edge's carriers at 300 K", "program": "The DFT code and BoltzTraP2 26.3.1", "known_error": "We have no test on bands as narrow as its holes', whose masses depend strongly on the functional, and whose real carriers often hop as small polarons, while in our tests the electrons' masses of 12 semiconductors were 8% off HSE06's."}, "notes": ["A carrier's mass is the harmonic mean over directions.", "The distance to the next band is the least at one k-point, among the states within 0.1 eV of the edge.", "Coordinates of k are in the reciprocal axes of the conventional cell.", "The remaining notes are on the crystal's structure and ground state.", "The gap of a halide in r²SCAN+rVV10 is typically 25 to 35% too narrow, by our tests."], "structure": {"cell": {"a": 6.366, "c": 12.09}, "sites": [["Na", "2b", 0, 0, 0], ["Zn", "2c", "1/3", "2/3", 0.25], ["In", "2d", "2/3", "1/3", 0.25], ["Cl", "12i", 0.0081, 0.3616, 0.1331]], "relaxed_in": "r²SCAN+rVV10", "starting_structure": "a calculated one from the Alexandria database"}, "values": {"electron_mass_mₑ": 0.61, "electron_masses_by_direction_mₑ": {"in the ab plane": 0.58, "along c": 0.68}, "electron_density_of_states_mass_mₑ": 0.58, "effective_density_of_conduction_states_at_300_K_per_cm3": 1.1e+19, "conduction_bottom_at": "Γ", "distance_to_the_next_conduction_band_eV": 0.27, "hole_mass_mₑ": 5.0, "hole_masses_by_direction_mₑ": {"in the ab plane": 4.4, "along c": 6.8}, "hole_density_of_states_mass_mₑ": 14, "effective_density_of_valence_states_at_300_K_per_cm3": 1.3e+21, "valence_top_at": "near k = (0.26, −0.13, 0.43)", "distance_to_the_next_valence_band_eV": 0.0}, "ground_state": {"method": "r²SCAN+rVV10", "program": "dft", "energy_above_hull_meV_per_atom": 4, "magnetic_order": "none"}, "run_times": {"this_property": ["r²SCAN+rVV10 single point with band energies, 5 runs (18 atoms, 32 k-points): from 11 s (bands at 28 k-points) to 35 s (bands at 320 k-points) on 16 vCPUs (Intel Xeon), summing to 1.8 min.", "r²SCAN+rVV10 single point with band energies (18 atoms, 32 k-points, bands at 1 k-point): 14 s on 4 vCPUs (Intel Xeon).", "BoltzTraP2, band interpolation and Boltzmann transport (18 atoms, 13 bands, 341 irreducible k-points): 7 s on 4 vCPUs (Intel Xeon).", "Together these used 30 vCPU-minutes."]}}